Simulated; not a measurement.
{"material": "GaN with Li on 12.5% of the cation sites and Ta on 12.5% of the cation sites, stress-free", "series": ["GaN with 6 Li on cation sites and 6 X on cation sites, in a cell of 48 formula units, stress-free: the element X changes", "GaN with n Li on cation sites and n Ta on cation sites, in a cell of 48 formula units, stress-free: the number n changes"], "method": "Plane-wave PAW DFT in our DFT code, with static nuclei, in a neutral periodic cell of 48 formula units, Ga36Li6Ta6N48. Structures were searched with the learned potential PET-MAD, which also proposed the steps, and relaxed on r²SCAN+rVV10's forces at the k-point (¼, ¼, ¼). Values in r²SCAN, PBEsol and LDA are each relaxed again in that functional, on its own lattice, and HSE06's are single points on the r²SCAN+rVV10 structures. Energies, gaps and charges are taken on four k-points that include Γ, after a search for lower electronic states, which also tries spin in the main method, and in the others if the gap is narrow. A gap is between the last filled and the first empty level there, a defect's included. The smooth cutoff is centred at 570 eV, or 510 eV in HSE06. The cell's size and c/a are free, and it keeps its hexagonal shape. The cations are in one fixed quasi-random arrangement. Coordinations are Hoppe's effective ones, with their weighted bond lengths. The dopants' and vacancies' sites aren't searched again in the reversed state, so it can differ in energy. Uniform reversal is a climbing elastic band on which the columns of atoms along c are held in step. The atoms are otherwise free. A barrier is its top over the starting state. That top wasn't tested for a second unstable direction, so a lower way may lie beside it. The polarisation is half the charge that a reversal moves along c, by Berry phases. Those phases, and the images' and the reversed state's energies, are at (¼, ¼, ¼). The steepest slope is the field along c at which the band's own path would run downhill throughout. Nothing is relaxed in a field, so it only estimates the intrinsic coercive field. Real films switch by nuclei and moving walls, at lower fields. The free path holds no atoms, and its barrier depends on the cell's size. It was searched with PET-MAD, on which its way between the saddles rests. The other methods have only the saddle that is highest in the main one.", "known_errors": ["The checks against measurements give mean differences, for r²SCAN+rVV10 unless another method is named. Our marks were set beforehand. A value's is in brackets, and changes between compositions or stresses have to be within 50% of their size, with 80% going the right way.", "The polarisation, against the remanent one of AlScN, AlBN, AlYN, AlGdN, GaScN and ZnMgO films: 7% off on 15 values (mark 10%); the changes are 37% off; 6 of 6 go the right way. This met our marks.", "The steepest slope of a uniform reversal's energy against its polarisation, in stress-free cells, against alloy films' coercive fields: 4.0 times as large on 9 values (mark 50%). This missed our marks. In clamped AlScN it's 6 times. Films switch by nuclei and moving walls.", "That slope's relative changes, against those of coercive fields: the changes are 39% off; 12 of 14 go the right way. This met our marks.", "Barriers have no measured values. Other dopants weren't checked, nor the effects of vacancies.", "VASP's r²SCAN+rVV10 differs by 1% on 6 barriers (of 228 meV per formula unit on average).", "In undoped crystals, on 24 barriers (of 409 meV per formula unit on average), the differences from the RPA are 3% for r²SCAN+rVV10, 4% for r²SCAN, 8% for PBEsol, 4% for LDA and 2% for HSE06.", "The free path is searched twice, the second time harder, and the lower sound one is kept. ", "Our DFT code warns that the Berry phases' mesh is coarse, but 2×2×4 k-points changed 7 polarisations by 0.2% at most.", "Another quasi-random arrangement of the dopants changed 12 uniform barriers by 4% on average, and 19 meV per formula unit at most."], "starting_state": {"r²SCAN+rVV10": {"a_A": 3.248, "c_A": 5.086, "c_over_a": 1.566, "mean_u": 0.394, "least_and_most_buckling_of_a_column_A": [0.17, 0.67], "volume_per_cation_site_A3": 23.23, "by_element": {"Ga": {"coordination": 3.8, "bond_A": 1.939, "bader_charge_e": 1.65}, "Ta": {"coordination": 3.9, "bond_A": 1.959, "bader_charge_e": 2.52}, "Li": {"coordination": 3.7, "bond_A": 2.019, "bader_charge_e": 0.87}, "N": {"coordination": 3.8, "bond_A": 1.955, "bader_charge_e": -1.67}}}, "gap_eV": {"r²SCAN+rVV10": 0.75, "HSE06": 1.46}}, "uniform_reversal": {"by the layered hexagonal structure": {"motion": "Each buckled layer flattens, and buckles the other way.", "barrier_meV_per_formula_unit": {"r²SCAN+rVV10": 208.7, "r²SCAN": 215.9, "PBEsol": 195.1, "LDA": 201.2, "HSE06": 211.0}, "polarisation_uC_per_cm2": {"r²SCAN+rVV10": 115.7, "r²SCAN": 115.0, "PBEsol": 115.1, "LDA": 117.7}, "reversed_state's_energy_meV_per_formula_unit": {"r²SCAN+rVV10": -13.8, "r²SCAN": -14.0, "PBEsol": -12.6, "LDA": -14.4}, "no_field": "In r²SCAN+rVV10, r²SCAN, PBEsol and LDA the band takes another way, or is too irregular for one.", "r²SCAN+rVV10": {"anions'_mean_travel_against_the_cations_A": 1.13, "effective_charge_of_an_anion_over_that_travel_e": -2.97, "images": {"charge_switched_uC_per_cm2": [0.0, 5.9, 17.1, 38.0, 71.3, 112.1, 147.5, 180.1, 204.3, 218.7, 226.6, 229.9, 231.5], "energy_meV_per_formula_unit": [0.0, 11.1, 45.0, 102.8, 174.2, 209.0, 183.1, 120.3, 56.6, 16.4, 11.8, 10.9, -13.8], "largest_force_left_eV_per_A": 0.08}}, "top": {"r²SCAN+rVV10": {"a_A": 3.35, "c_A": 4.664, "c_over_a": 1.392, "mean_u": 0.5029, "least_and_most_buckling_of_a_column_A": [-0.25, 0.22], "volume_per_cation_site_A3": 22.66, "by_element": {"Ga": {"coordination": 3.6, "bond_A": 1.952, "bader_charge_e": 1.69}, "Ta": {"coordination": 4.1, "bond_A": 1.967, "bader_charge_e": 2.53}, "Li": {"coordination": 3.8, "bond_A": 2.059, "bader_charge_e": 0.88}, "N": {"coordination": 3.7, "bond_A": 1.966, "bader_charge_e": -1.69}}}, "gap_eV": {"r²SCAN+rVV10": 0.86, "HSE06": 1.56}}}}, "lowest_free_path_found": {"search": "PET-MAD relaxed 10 paths, towards 1 reversed state. The one that was kept, by its r²SCAN+rVV10 top, began as the route by the layered hexagonal structure, taken by single columns. It has 15 high summits in PET-MAD, of which r²SCAN+rVV10 refined 1.", "barrier_meV_per_formula_unit": {"r²SCAN+rVV10": 64.8, "r²SCAN": 59.9, "PBEsol": 60.5, "LDA": 66.3, "HSE06": 57.5}, "PET-MAD": {"deepest_well_on_the_way_under_both_polar_states_meV_per_formula_unit": 8}, "r²SCAN+rVV10": {"barrier_eV_per_cell": 3.11, "barrier_over_the_lowest_uniform_one": 0.31, "columns_at_the_top": {"under a fifth of the way": 12, "on their way": 4, "over four fifths of the way": 8}}, "top": {"r²SCAN+rVV10": {"a_A": 3.26, "c_A": 5.147, "c_over_a": 1.579, "mean_u": 0.4876, "least_and_most_buckling_of_a_column_A": [-0.72, 0.66], "volume_per_cation_site_A3": 23.68, "by_element": {"Ga": {"coordination": 3.8, "bond_A": 1.938, "bader_charge_e": 1.66}, "Ta": {"coordination": 4.0, "bond_A": 1.952, "bader_charge_e": 2.52}, "Li": {"coordination": 3.6, "bond_A": 2.02, "bader_charge_e": 0.88}, "N": {"coordination": 3.8, "bond_A": 1.951, "bader_charge_e": -1.67}}}, "gap_eV": {"r²SCAN+rVV10": 0.79, "HSE06": 1.48}}}, "changes": {"from": "GaN, stress-free", "the barrier to uniform reversal by the layered hexagonal structure, in meV per formula unit": {"r²SCAN+rVV10": -281.5, "r²SCAN": -279.5, "PBEsol": -273.0, "LDA": -285.8, "HSE06": -278.7, "methods_agree_on_the_sign": "yes"}, "the barrier on the lowest free path found, in meV per formula unit": {"r²SCAN+rVV10": -61.4, "r²SCAN": -60.1, "PBEsol": -58.0, "LDA": -60.3, "HSE06": -58.9, "methods_agree_on_the_sign": "yes"}, "the polarisation that reverses by the layered hexagonal structure, in μC/cm²": {"r²SCAN+rVV10": -18.5, "r²SCAN": -18.5, "PBEsol": -18.6, "LDA": -18.9, "methods_agree_on_the_sign": "yes"}}, "r²SCAN+rVV10_structure_at_the_top_by_the_layered_hexagonal_structure": {"cell_A": [[10.049, 0.0, 0.0], [0.0, 11.604, 0.0], [0.0, 0.0, 9.327]], "fractional_positions": {"Ga": "0.0040 0.9985 0.9745; 0.1710 0.2423 0.9535; 0.0070 0.1638 0.2233; 0.1668 0.4076 0.2082; 0.9912 0.9968 0.4740; 0.1695 0.2442 0.4940; 0.0011 0.1634 0.7243; 0.1608 0.4133 0.7382; 0.9980 0.5017 0.9646; 0.9988 0.6692 0.2349; 0.1738 0.9280 0.2514; 0.9979 0.4973 0.4827; 0.1637 0.7519 0.4779; 0.9960 0.6676 0.7120; 0.1753 0.9281 0.6970; 0.3325 0.1643 0.2412; 0.4974 0.4098 0.2207; 0.4997 0.2475 0.4736; 0.3342 0.5011 0.9641; 0.5046 0.7505 0.9413; 0.4953 0.9296 0.1905; 0.5006 0.7618 0.5097; 0.4967 0.9289 0.7526; 0.8352 0.2438 0.9604; 0.6639 0.1622 0.2217; 0.6599 0.9930 0.4687; 0.8322 0.2426 0.4871; 0.6659 0.1603 0.7229; 0.8366 0.4130 0.7245; 0.6648 0.5000 0.9429; 0.8315 0.7524 0.9663; 0.8303 0.9263 0.2014; 0.6653 0.4972 0.5054; 0.8321 0.7577 0.4832; 0.6747 0.6709 0.7213; 0.8297 0.9249 0.7455", "Ta": "0.1654 0.7519 0.9441; 0.5005 0.2509 0.9417; 0.3324 0.6650 0.2213; 0.3304 0.4971 0.5104; 0.8349 0.4119 0.2225; 0.6671 0.6667 0.2300", "Li": "0.3310 0.0023 0.9643; 0.3434 0.0032 0.4861; 0.3359 0.1599 0.7009; 0.5033 0.4183 0.7262; 0.3364 0.6733 0.7110; 0.6670 0.9979 0.9784", "N": "0.0016 0.0002 0.2197; 0.1644 0.2496 0.2202; 0.9988 0.1648 0.4736; 0.1625 0.4174 0.4706; 0.0008 0.9998 0.7276; 0.1571 0.2536 0.7249; 0.0007 0.1661 0.9730; 0.1649 0.4207 0.9718; 0.0023 0.4994 0.2237; 0.1663 0.7499 0.2297; 0.9968 0.6637 0.4677; 0.1543 0.9116 0.4719; 0.9966 0.5017 0.7231; 0.1580 0.7511 0.7318; 0.9961 0.6657 0.9813; 0.1567 0.9052 0.9793; 0.3304 0.0035 0.2144; 0.5042 0.2504 0.2334; 0.3335 0.1781 0.4611; 0.5007 0.4217 0.4669; 0.3330 0.9964 0.7321; 0.5106 0.2520 0.7353; 0.3376 0.1821 0.9870; 0.5002 0.4240 0.9814; 0.3301 0.4970 0.2146; 0.5001 0.7462 0.2271; 0.3326 0.6649 0.4637; 0.5017 0.9107 0.4600; 0.3236 0.4998 0.7127; 0.5128 0.7491 0.7261; 0.3382 0.6662 0.9932; 0.5055 0.9042 0.9807; 0.6664 0.0009 0.2354; 0.8371 0.2486 0.2224; 0.6678 0.1675 0.4693; 0.8312 0.4145 0.4608; 0.6668 0.9997 0.7097; 0.8336 0.2505 0.7245; 0.6702 0.1722 0.9809; 0.8324 0.4169 0.9863; 0.6655 0.4961 0.2251; 0.8330 0.7524 0.2236; 0.6688 0.6622 0.4606; 0.8311 0.9159 0.4704; 0.6810 0.5058 0.7235; 0.8362 0.7532 0.7250; 0.6693 0.6611 0.9908; 0.8402 0.9131 0.9754"}}, "run_times": ["one route's r²SCAN+rVV10 relaxations and elastic bands in our DFT code, with starts and steps from PET-MAD (96 atoms): 1,424 s on 8 vCPUs (AMD EPYC 9755).", "a search for paths with PET-MAD, and its r²SCAN+rVV10 saddles in our DFT code, 2 runs (96 atoms): 2,317 to 6,967 s each on 16 vCPUs (Intel Xeon 6975P-C).", "r²SCAN+rVV10 single points in our DFT code, with a search for lower electronic states and Bader charges (96 atoms): 1,688 s on 8 vCPUs (AMD EPYC 9755).", "the phases, bands and saddle relaxed again in r²SCAN, in our DFT code, with steps from PET-MAD (96 atoms): 874 s on 8 vCPUs (AMD EPYC 9755).", "r²SCAN single points in our DFT code, with a search for lower electronic states (96 atoms): 509 s on 8 vCPUs (AMD EPYC 9755).", "the phases, bands and saddle relaxed again in PBEsol, in our DFT code, with steps from PET-MAD (96 atoms): 550 s on 8 vCPUs (AMD EPYC 9755).", "PBEsol single points in our DFT code, with a search for lower electronic states (96 atoms): 637 s on 8 vCPUs (AMD EPYC 9755).", "the phases, bands and saddle relaxed again in LDA, in our DFT code, with steps from PET-MAD (96 atoms): 556 s on 8 vCPUs (AMD EPYC 9755).", "LDA single points in our DFT code, with a search for lower electronic states (96 atoms): 722 s on 8 vCPUs (AMD EPYC 9755).", "HSE06 single points in our DFT code, with a search for lower electronic states (96 atoms): 176 s on one H100.", "r²SCAN+rVV10 single points in our DFT code, with a search for lower electronic states and Berry phases (96 atoms): 758 s on 8 vCPUs (AMD EPYC 9755).", "r²SCAN single points in our DFT code, with a search for lower electronic states and Berry phases (96 atoms): 713 s on 8 vCPUs (AMD EPYC 9755).", "PBEsol single points in our DFT code, with a search for lower electronic states and Berry phases (96 atoms): 547 s on 8 vCPUs (AMD EPYC 9755).", "LDA single points in our DFT code, with a search for lower electronic states and Berry phases (96 atoms): 697 s on 8 vCPUs (AMD EPYC 9755)."]}